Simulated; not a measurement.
{"formula": "Cu2HgSiS4", "space_group": "Pmn2_1", "property": "point defect", "of": {"defect": "Cu on Hg's site"}, "method": {"name": "DD-RSH-CAM supercell at one k-point, with the atoms held where r²SCAN left them after a search in PBEsol, and corrected for its size", "program": "VASP 6.6.1, with our DFT code for the band gap and the permittivities, and pydefect 0.10.1 for the correction", "known_error": "This sort of defect wasn't checked systematically, but donors' levels deeper than 0.1 eV were 0.4 eV from measured ones on average, and anion vacancies' 0.2 eV."}, "notes": ["Charges from +1 to −3 were calculated, in a supercell of 64 atoms whose images lie 11.8 Å apart. There, at one mean-value k-point, away from Γ, VASP relaxed 14 defect structures with PBEsol, and then, with r²SCAN, the best at each charge that the defect held. A relaxation stops, often at its first step in the second functional, once it is predicted to gain under 4 meV more in the first or 8 meV in the second, and that gain is counted. One that runs out of steps may have up to 50 meV left. The size correction (after Kumagai and Oba) uses a static permittivity of 10.2 to 15.0 by axis.", "Where Cu has a partly filled d or f shell, its levels are less sure, since its structures and spins are r²SCAN's, and a hybrid too can misplace such a shell.", "The remaining notes are on the crystal's structure and ground state.", "r²SCAN puts Cu's and Ag's filled d levels too high, so such a compound's gap is typically 0.6 to 1.1 eV too narrow, and can close."], "caution": "Some of these results are doubtful; see the notes after them.", "values": {"host_band_gap_eV": 2.14, "stable_charges": [0, -1], "transition_levels": [{"charges": "0/-1", "above_valence_band_eV": 0.7, "below_conduction_band_eV": 1.44}]}, "structure": {"cell": {"a": 7.609, "b": 6.447, "c": 6.266}, "sites": [["Cu", "4b", 0.2489, 0.1734, 0], ["Hg", "2a", 0, 0.3478, 0.4948], ["Si", "2a", 0, 0.6813, 0.0055], ["S", "2a", 0, 0.3576, 0.0893], ["S", "2a", 0, 0.7116, 0.6647], ["S", "4b", 0.2228, 0.8407, 0.1362]], "relaxed_in": "r²SCAN", "starting_structure": "a calculated one from the Materials Project"}, "ground_state": {"method": "r²SCAN", "program": "our DFT code", "energy_above_hull_meV_per_atom": 0, "magnetic_order": "none"}, "notes_on_the_results": {"notes": ["VASP then ran DD-RSH-CAM on three of the defect's structures and on the perfect cell, with the atoms held. Those are the states that were stable in r²SCAN or might become so, and the hybrid hasn't tested any other charge. The valence-band top is the perfect cell's highest level, moved by r²SCAN's step from its k-point to the true top, and the gap of 2.1 eV is DD-RSH-CAM's by our DFT code. These values leave out spin–orbit coupling, which hardly changes the ground state's gap. DD-RSH-CAM's share of exact exchange falls from 100% at short range to 12% at long range, which is the inverse of the crystal's electronic permittivity, and is half way between at 0.4 Å. In our tests DD-RSH-CAM gives Cu₂O its measured gap, but makes those of CuCl, CuBr and CuI 0.5 to 0.8 eV too wide.", "As the Fermi level rises through the gap, the defect's charge goes from 0 to −1. (0/−1) lies 0.70 eV above the valence-band top and 1.44 eV below the conduction-band bottom. No positive state was found to be stable in the gap.", "Counting from the valence-band top, the study from r²SCAN's energies, in HSE06's gap of 1.6 eV, has (0/−1) shallow, about 0.065 eV from the valence-band top by a hydrogen-like model.", "At a charge of −1, it has 4 S at 2.32 to 2.40 Å, where Hg had 4 S at 2.54 to 2.59 Å. At a charge of 0, with one unpaired electron and 87% of the atoms' spin on one Cu, it has 4 S at 2.33 to 2.38 Å, where Hg had 4 S at 2.54 to 2.59 Å.", "At a charge of 0, DD-RSH-CAM leaves a force of 0.8 eV/Å, net of any in the perfect cell, on an atom, so that state might gain up to some tenths of an eV by relaxing.", "Places off the site weren't searched at a charge of −1, and so small an ion may lie lower at one. Only the nearest neighbours are listed, so longer bonds may be left out."]}, "run_times": {"this_property": ["Our DFT code, r²SCAN DFPT permittivity and Born charges with their ground state (16 atoms, 120 k-points, 504-point k-mesh for the density and further k-points of its own for the field's response): 2.1 min on 16 vCPUs (AMD EPYC).", "Our DFT code, RPA@r²SCAN dielectric matrix at one q-point with its ground state (16 atoms, 2 k-points, 1,283 empty bands, 150 eV screening cutoff): 33 s on 16 vCPUs (AMD EPYC).", "Our DFT code, DD-RSH-CAM single point (16 atoms, 54 k-points): 2.3 min on 16 vCPUs (AMD EPYC).", "Our DFT code, DD-RSH-CAM's screened stand-in single point with band energies (16 atoms, 54 k-points, bands at 2 k-points): 2.5 min on 16 vCPUs (AMD EPYC).", "Our DFT code, r²SCAN single point (16 atoms, 36 k-points): 13 s on 4 vCPUs (AMD EPYC).", "Our DFT code, HSE06 single point with band energies (16 atoms, 54 k-points, bands at 2 k-points): 2.4 min on 16 vCPUs (AMD EPYC).", "Our DFT code, r²SCAN single point with band energies (16 atoms, 64 k-points, bands at 4 k-points): 13 s on 4 vCPUs (AMD EPYC).", "Our DFT code, r²SCAN DFPT Γ-point phonons, permittivity and Born charges with their ground state (16 atoms, 120 k-points, 504-point k-mesh for the density and further k-points of its own for the field's response): 3.1 min on 16 vCPUs (AMD EPYC).", "pydefect, finite-size charge corrections, 16 runs: 2 to 3 s each on 4 vCPUs, summing to 34 s.", "Its runs, timed or not, include those on the perfect crystal, and the semilocal search for the defect's structures."]}}